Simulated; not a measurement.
{"formula": "Na3LiPu2O6", "space_group": "C2/m", "property": "band gap", "method": {"name": "HSE06, without phonons or spin–orbit coupling", "program": "dft", "known_error": "We have no test on such magnets, and in our tests on four magnetic dioxides of actinides HSE06 missed the measured gap by 0.3 eV on average."}, "notes": ["Whether the gap is direct is judged in the zone of the magnetic cell, which is twice as large as the crystal's primitive cell and folds its bands.", "Spin–orbit coupling, which is left out, splits a partly filled f shell, and may change this gap markedly.", "The remaining notes are on the crystal's structure and ground state.", "A partly filled 5f shell has several states in r²SCAN, and a calculation can end in one that is up to 0.1 eV per atom above the lowest, with another gap and another ranking of the magnetic orders.", "r²SCAN puts the filled 5f levels of plutonium too high and the empty ones too low, so the real gap may be much wider than r²SCAN's, as it was by 1.5 to 2 eV in our tests of three dioxides.", "r²SCAN can choose the wrong magnetic order, or give one to a crystal that really has none."], "caution": "The crystal's structure or ground state is in some doubt; see the notes after the results.", "structure": {"cell": {"a": 5.804, "b": 10.215, "c": 5.764, "beta": 109.09}, "sites": [["Na", "2a", 0, 0, 0], ["Na", "4g", 0, 0.3457, 0], ["Li", "2d", 0, 0.5, 0.5], ["Pu", "4h", 0, 0.1657, 0.5], ["O", "4i", 0.2237, 0, 0.7182], ["O", "8j", 0.248, 0.3242, 0.7167]], "relaxed_in": "r²SCAN", "starting_structure": "a calculated one from the Alexandria database"}, "values": {"band_gap_eV": 2.96, "gap_type": "indirect, but nearly direct", "least_direct_gap_eV": 2.98, "band_gap_with_spin_orbit_eV": null}, "ground_state": {"method": "r²SCAN", "program": "dft", "energy_above_hull_meV_per_atom": 35, "band_gap_eV": 1.15, "band_gap_with_spin_orbit_eV": 0.92, "magnetic_order": "antiferromagnetic"}, "notes_on_the_results": {"notes": ["HSE06 with spin–orbit coupling isn't set up here for magnets. The change that the coupling makes in r²SCAN would leave a gap of 2.74 eV, but what it does to this partly filled shell there needn't hold in HSE06.", "The remaining notes are on the crystal's structure and ground state.", "The ground state's moments on plutonium are the spins alone, without the orbital moments that spin–orbit coupling brings. The real moments on plutonium, and their order, may be quite different, or they may vanish.", "A run with spin–orbit coupling can settle in several states, so it was started both afresh and from the saved density of a run without the coupling. The start from the density gives the values with the coupling, since it ended 39 meV per Pu atom below the fresh start, which had a gap of 0.73 eV. These starts can't rule out a still lower state. Each run that read the density was on the DFT code, and its time includes a repeat of the run that saved it."]}, "run_times": {"this_property": ["HSE06 single point with band energies, 2 runs (24 atoms, 18 k-points, bands at 6 k-points, spin-polarised): 12 min each on 16 vCPUs (Intel Xeon).", "PBEsol+U single point, 2 runs (24 atoms, 12 k-points, spin-polarised): 28 to 37 s each on 4 vCPUs (Intel Xeon).", "PBEsol+U search for the lowest filling of the orbitals (24 atoms, 12 k-points, spin-polarised, light settings): 93 s on 4 vCPUs (Intel Xeon).", "Together these used 6.7 vCPU-hours."]}}